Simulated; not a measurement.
{"formula": "Pd8Sb3", "space_group": "R-3c", "property": "relaxed structure and formation energy", "method": {"name": "r²SCAN", "program": "dft", "known_error": "On compounds other than oxides and halides in our tests, it missed measured formation enthalpies by 0.06 eV per atom and volumes by 1.6% on average. Its competing phases and elements may have used any of our builds. Put on one zero, their energies agreed within 0.13 meV per atom in nine of ten, but about one magnetic run in fifty ended in another state."}, "notes": ["A learned potential took the relaxation's first steps, and DFT finished it. No distortion of lower symmetry was looked for, except any that an order of spins or orbitals brings, so the crystal may be unstable against one.", "The values with spin–orbit coupling rest on a further run, with no atom moved. All the others leave it out.", "The hull is built from a list of measured and predicted phases of these elements, in the same method. Most of those were relaxed by a learned potential and then loosely by DFT, which in a few left the potential's cell as it was.", "In our tests the cohesive energies of 22 transition metals missed by 0.4 eV per atom on average, and a compound carries its elements' errors in proportion.", "The states at the Fermi level are averaged over about 0.1 eV.", "A label such as Pd1 counts that element's sites, in the structure's order.", "The formation energy is relative to fcc Pd (ferromagnetic in r²SCAN, unlike the real metal; the moments lower that metal by about 10 meV per Pd atom) and rhombohedral Sb."], "structure": {"cell": {"a": 7.664, "c": 43.42}, "sites": [["Pd", "12c", 0, 0, 0.0614], ["Pd", "12c", 0, 0, 0.2184], ["Pd", "36f", 0.0025, 0.2595, 0.1145], ["Pd", "36f", 0.0062, 0.3621, 0.8508], ["Sb", "6b", 0, 0, 0], ["Sb", "12c", 0, 0, 0.1574], ["Sb", "18e", 0.3181, 0, 0.25]], "relaxed_in": "r²SCAN", "before_relaxation": {"source": "a measured one from the Crystallography Open Database", "space_group": "R-3c", "cell": {"a": 7.615, "c": 43.032}, "sites": [["Pd", "12c", 0, 0, 0.062], ["Pd", "12c", 0, 0, 0.2188], ["Pd", "36f", 0.0012, 0.2639, 0.1145], ["Pd", "36f", 0.0071, 0.3643, 0.8508], ["Sb", "6b", 0, 0, 0], ["Sb", "12c", 0, 0, 0.157], ["Sb", "18e", 0.3189, 0, 0.25]]}}, "values": {"formation_energy_eV_per_atom": -0.45, "energy_above_hull_meV_per_atom": 0, "cohesive_energy_eV_per_atom": 4.13, "band_gap_eV": 0.0, "states_at_fermi_level_per_eV_per_atom": 0.35, "unenhanced_sommerfeld_coefficient_mJ_per_K2_per_mol_of_atoms": 0.82, "density_g_per_cm3": 10.98, "volume_Å3_per_atom": 16.73, "magnetic_order": "none", "formation_energy_with_spin_orbit_eV_per_atom": -0.441, "band_gap_with_spin_orbit_eV": 0.0, "states_at_fermi_level_with_spin_orbit_per_eV_per_atom": 0.35, "dimensions_of_bonding": 3, "is_polar": false, "nearest_neighbours_Å": {"Pd–Sb": 2.61}, "neighbours": {"Pd1 and Pd4": "4 Sb at 2.61 to 2.86 Å and 9 Pd at 2.85 to 3.30 Å", "Pd2": "4 Sb (1 at 2.65 and 3 at 2.80 Å) and 7 Pd (1 at 2.74, 3 at 2.85 and 3 at 2.90 Å)", "Pd3": "3 Sb (1 at 2.67, 1 at 2.72 and 1 at 2.77 Å) and 8 Pd at 2.87 to 3.30 Å", "Sb1": "8 Pd (6 at 2.61 and 2 at 2.67 Å) [cube]", "Sb2": "10 Pd at 2.65 to 2.77 Å", "Sb3": "10 Pd at 2.67 to 2.86 Å"}, "lowest_mixture_of_other_formulas": [{"formula": "Pd5Sb2", "space_group": "P6_3cm", "share_of_atoms": 0.509, "formation_energy_eV_per_atom": -0.448, "structure_is_from": "the Materials Project"}, {"formula": "Pd20Sb7", "space_group": "R-3", "share_of_atoms": 0.491, "formation_energy_eV_per_atom": -0.439, "structure_is_from": "the Materials Project"}], "energy_above_that_mixture_meV_per_atom": -7}, "measured": ["Measured at an unlisted temperature: a = 7.615 Å and c = 43.032 Å (Marsh, Acta Crystallographica A, 1994; COD 9011075). The relaxed volume is 2.2% larger. In the measured cell, the relaxed fractional coordinates put every atom within 0.04 Å of its measured place.", "Measured: volume 16.37 Å³/atom (diffraction)."], "notes_on_the_results": {"notes": ["Learned potentials relaxed some other structures of this formula and put them higher, and DFT didn't calculate them. The nearest is in space group R3c, and is estimated to lie about 165 meV per atom higher.", "The relaxed crystal is itself among the listed phases, one from the Materials Project, and the Materials Project or the COD lists a sample in its space group.", "No lower state came from starting with parallel spins."]}, "run_times": {"relaxation_and_ground_state": ["The learned potential PET-MAD, first guess at the structure, which DFT may not use (44 atoms): 19 s on 4 vCPUs (AMD EPYC).", "r²SCAN single point, 5 runs (44 atoms): from 28 s (49 k-points, light settings) to 3.1 min (196 k-points) on 4 vCPUs, summing to 7.4 min.", "r²SCAN relaxation (44 atoms, 50 k-points, 5 steps): 71 s on 4 vCPUs (Intel Xeon 6975P-C).", "r²SCAN single point with band energies (44 atoms, 64 k-points, bands at 56 k-points): 3.2 min on 4 vCPUs (Intel Xeon 6975P-C).", "r²SCAN single point with density of states (44 atoms, 32 k-points, 256-point k-mesh for the density of states): 1.7 min on 4 vCPUs (Intel Xeon 6975P-C).", "r²SCAN+SOC single point with density of states (44 atoms, 32 k-points, 256-point k-mesh for the density of states): 2.5 min on 16 vCPUs (AMD EPYC).", "Together these used 96 vCPU-minutes."]}}